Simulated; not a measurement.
{"formula": "W4O10(PO4)", "space_group": "P2_12_12_1", "property": "electric field gradients and quadrupole couplings", "method": {"name": "r²SCAN+U (U = 3 eV on W)", "program": "dft", "known_error": "In our tests on 74 crystals, none a known magnet or with a U, 83 quadrupole couplings lay typically 10% from the measured ones, but small ones can be far off, and in four salts with nearly degenerate d orbitals Fe's Mössbauer splittings were mostly 1.6 to 3 times too large."}, "notes": ["The gradients are for atoms at rest. Vzz is the tensor's principal value of largest size. A coupling is the size of eQVzz/h, for the isotope's tabulated quadrupole moment Q (Stone, IAEA, INDC(NDS)-0833, 2021). A site's number counts its element's sites in the structure's order.", "Spin–orbit coupling is left out, which can move the gradients at and beside W. In our tests it moved some heavy elements' by next to nothing, and Bi's in Bi₂Se₃ by over half.", "We haven't compared a gradient at W1, W2, W3 and W4 with measurement, so the known error doesn't cover it.", "The gradients are those of the magnetic state, whose order, uneven filling of the orbitals or slight distortion can give a site a gradient or an asymmetry that the structure's symmetry forbids. Where it makes a site's atoms differ, the largest is given. An NQR line leaves out the hyperfine field of that order, which would split it.", "The remaining notes are on the crystal's structure and ground state.", "r²SCAN+U can choose the wrong magnetic order, or give one to a crystal that really has none."], "caution": "Some of these results are doubtful; see the notes after them.", "structure": {"cell": {"a": 5.315, "b": 6.577, "c": 29.828}, "sites": [["W", "4a", 0.2407, 0.07, 0.3723], ["W", "4a", 0.2431, 0.4123, 0.4745], ["W", "4a", 0.2448, 0.0924, 0.6783], ["W", "4a", 0.2465, 0.7572, 0.5752], ["P", "4a", 0.2339, 0.7152, 0.2866], ["O", "4a", 0.0191, 0.2627, 0.3385], ["O", "4a", 0.0225, 0.2751, 0.6553], ["O", "4a", 0.0218, 0.1117, 0.2084], ["O", "4a", 0.0273, 0.9392, 0.5486], ["O", "4a", 0.0285, 0.6055, 0.4445], ["O", "4a", 0.039, 0.1088, 0.8978], ["O", "4a", 0.0399, 0.7724, 0.0034], ["O", "4a", 0.0401, 0.4334, 0.1089], ["O", "4a", 0.0508, 0.4275, 0.7988], ["O", "4a", 0.2341, 0.2234, 0.7374], ["O", "4a", 0.2458, 0.9271, 0.6294], ["O", "4a", 0.2436, 0.5823, 0.5265], ["O", "4a", 0.2429, 0.2447, 0.4203], ["O", "4a", 0.256, 0.0923, 0.8154]], "relaxed_in": "r²SCAN+U (U = 3 eV on W)", "starting_structure": "a measured one from the Crystallography Open Database"}, "values": {"sites": {"W1": {"Vzz_1e21_V_per_m2": 5.98, "asymmetry": 0.36}, "W2": {"Vzz_1e21_V_per_m2": 9.13, "asymmetry": 0.31}, "W3": {"Vzz_1e21_V_per_m2": -10.3, "asymmetry": 0.88}, "W4": {"Vzz_1e21_V_per_m2": -2.23, "asymmetry": 0.81}, "P": {"Vzz_1e21_V_per_m2": -0.52, "asymmetry": 0.53}, "O1": {"Vzz_1e21_V_per_m2": 3.94, "asymmetry": 0.1, "Vzz_axis": "towards a neighbouring W", "isotope": "17O", "quadrupole_coupling_size_MHz": 2.44, "highest_NQR_line_MHz": 0.73}, "O2": {"Vzz_1e21_V_per_m2": 3.94, "asymmetry": 0.11, "Vzz_axis": "towards a neighbouring W", "isotope": "17O", "quadrupole_coupling_size_MHz": 2.44, "highest_NQR_line_MHz": 0.73}, "O3": {"Vzz_1e21_V_per_m2": 11.0, "asymmetry": 0.12, "Vzz_axis": "towards a neighbouring P", "isotope": "17O", "quadrupole_coupling_size_MHz": 6.83, "highest_NQR_line_MHz": 2.04}, "O4": {"Vzz_1e21_V_per_m2": 2.99, "asymmetry": 0.06, "Vzz_axis": "towards a neighbouring W", "isotope": "17O", "quadrupole_coupling_size_MHz": 1.85, "highest_NQR_line_MHz": 0.555}, "O5": {"Vzz_1e21_V_per_m2": 3.16, "asymmetry": 0.1, "Vzz_axis": "towards a neighbouring W", "isotope": "17O", "quadrupole_coupling_size_MHz": 1.96, "highest_NQR_line_MHz": 0.586}, "O6": {"Vzz_1e21_V_per_m2": 3.42, "asymmetry": 0.11, "Vzz_axis": "towards a neighbouring W", "isotope": "17O", "quadrupole_coupling_size_MHz": 2.11, "highest_NQR_line_MHz": 0.633}, "O7": {"Vzz_1e21_V_per_m2": 2.65, "asymmetry": 0.3, "Vzz_axis": "towards a neighbouring W", "isotope": "17O", "quadrupole_coupling_size_MHz": 1.64, "highest_NQR_line_MHz": 0.485}, "O8": {"Vzz_1e21_V_per_m2": 3.66, "asymmetry": 0.15, "Vzz_axis": "towards a neighbouring W", "isotope": "17O", "quadrupole_coupling_size_MHz": 2.26, "highest_NQR_line_MHz": 0.676}, "O9": {"Vzz_1e21_V_per_m2": 11.2, "asymmetry": 0.09, "Vzz_axis": "towards a neighbouring P", "isotope": "17O", "quadrupole_coupling_size_MHz": 6.96, "highest_NQR_line_MHz": 2.08}, "O10": {"Vzz_1e21_V_per_m2": 11.0, "asymmetry": 0.06, "Vzz_axis": "towards a neighbouring P", "isotope": "17O", "quadrupole_coupling_size_MHz": 6.79, "highest_NQR_line_MHz": 2.04}, "O11": {"Vzz_1e21_V_per_m2": 4.09, "asymmetry": 0.03, "Vzz_axis": "towards a neighbouring W", "isotope": "17O", "quadrupole_coupling_size_MHz": 2.53, "highest_NQR_line_MHz": 0.76}, "O12": {"Vzz_1e21_V_per_m2": 3.44, "asymmetry": 0.03, "Vzz_axis": "towards a neighbouring W", "isotope": "17O", "quadrupole_coupling_size_MHz": 2.13, "highest_NQR_line_MHz": 0.639}, "O13": {"Vzz_1e21_V_per_m2": 3.74, "asymmetry": 0.04, "Vzz_axis": "towards a neighbouring W", "isotope": "17O", "quadrupole_coupling_size_MHz": 2.32, "highest_NQR_line_MHz": 0.694}, "O14": {"Vzz_1e21_V_per_m2": 11.0, "asymmetry": 0.07, "Vzz_axis": "towards a neighbouring P", "isotope": "17O", "quadrupole_coupling_size_MHz": 6.8, "highest_NQR_line_MHz": 2.04}}}, "ground_state": {"method": "r²SCAN+U", "program": "dft", "energy_above_hull_meV_per_atom": 0, "magnetic_order": "ferromagnetic", "kind_of_order_is_decided_in_this_method": false}, "notes_on_the_results": {"notes": ["By Löwdin's projections, O14's p orbital along the axis of Vzz holds 1.54 electrons, and the two across it 1.78 each on average; O3's p orbital along the axis of Vzz holds 1.54 electrons, and the two across it 1.78 each on average; O9's p orbital along the axis of Vzz holds 1.54 electrons, and the two across it 1.79 each on average. These counts move charge from anions to cations, so they compare only between sites with like neighbours, and to about 0.03 electron. In our tests such counts followed large changes of a gradient, but not always those of about 10%.", "At W1, W2, W3, W4 and P, a coarser mesh of k-points may change the gradient by up to a quarter, or by 0.04 × 10²¹ V/m² where it is small.", "Where the asymmetry is near 1, Vzz's sign and axis say little.", "The remaining notes are on the crystal's structure and ground state.", "The magnetic order is undecided, since the lowest states are too close to rank with confidence.", "The electrons with a U may settle in several states, and this is the lowest that a search found in this cell.", "The ground state's Fermi level lies about 1.0 eV above a gap of about 1.2 eV, with 4 electrons between them for every 76 atoms.", "The crystal comes out as a metal with its U, which suits insulators: a U favours moments, and an order of charges or orbitals that would open a gap can be missed."]}, "run_times": {"this_property": ["r²SCAN+U single point with electric field gradients, 2 runs (76 atoms, spin-polarised): 9.9 min (60 k-points) and 41 min (96 k-points) on 16 vCPUs (Intel Xeon).", "r²SCAN+U single point (76 atoms, 96 k-points, spin-polarised): 9.7 min on 32 vCPUs (Intel Xeon).", "Together these used 19 vCPU-hours."]}}